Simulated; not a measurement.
{"formula": "Bi4Se2S", "space_group": "R-3m", "property": "surface energy and work function", "of": {"face": "(0 0 0 1)", "terminations": ["Se, with Bi at 1.53 Å beneath it as cut", "Bi, with Bi at 1.74 Å beneath it as cut"]}, "method": {"name": "r²SCAN+rVV10 on a slab", "program": "dft", "known_error": "In our r²SCAN tests, work functions were 0.2 eV too low on average and up to 0.7 (37 faces of 16 crystals), and five elements' mean surface energies within 21% of measurement; compounds' are untested."}, "notes": ["The surface stress is rough: in our test on one face of a metal, it went from 0.8 to 1.9 N/m with the mesh and the thickness.", "Layers, chains or molecules can stay where the learned potential left them, with forces under the limit, so the outer atoms' moves are unsure.", "The cut breaks no bond between nearest neighbours.", "The slab's two sides differ, so its energy and stress are their means, and any pair of numbers is in the order of the terminations.", "The slab is bare and stoichiometric. A learned potential (PET-OMat) chose its cut and starting positions, from which r²SCAN+rVV10 relaxed it, with its middle held. A reconstruction may have been missed, and no other thickness was tried.", "The values leave out spin–orbit coupling."], "caution": "The crystal's structure or ground state is in some doubt; see the notes after the results.", "values": {"mean_surface_energy_J_per_m2": 0.2, "cleavage_energy_meV_per_A2": 25.3, "work_function_eV": [5.0, 4.36], "mean_tensile_surface_stress_averaged_over_directions_N_per_m": 0.7, "outer_atoms_move_out_from_slab_middle_A": [{"Se": 0.01}, {"Bi": 0.04}]}, "structure": {"cell": {"a": 4.229, "c": 40.574}, "sites": [["Bi", "6c", 0, 0, 0.1452], ["Bi", "6c", 0, 0, 0.2907], ["Se", "6c", 0, 0, 0.4136], ["S", "3a", 0, 0, 0]], "relaxed_in": "r²SCAN+rVV10", "starting_structure": "a calculated one, made by putting other elements into a structure from the Materials Project or the Crystallography Open Database and relaxing it with the learned potential PET-OMat", "slab": {"atoms": 7, "thickness_A": 13.5, "surface_cell": {"a": 4.23, "b": 4.23, "gamma": 120.0}}}, "ground_state": {"method": "r²SCAN+rVV10", "program": "dft", "energy_above_hull_meV_per_atom": 11, "magnetic_order": "none"}, "notes_on_the_results": {"notes": ["The remaining notes are on the crystal's structure and ground state.", "The ground state's bands, in r²SCAN+rVV10, touch or overlap only slightly, and that functional can close a real gap."]}, "run_times": {"this_property": ["The learned potential PET-OMat, first guess at the structure, which DFT may not use (7 atoms): 8 s on 4 vCPUs (Intel Xeon).", "The learned potential PET-OMat, screening and relaxations of candidate slabs (at most 112 atoms, 15 faces): 3.4 min on 16 vCPUs (AMD EPYC).", "r²SCAN+rVV10 relaxation in a fixed cell (7 atoms, 81 k-points, cell with vacuum, 8 steps): 57 s on 4 vCPUs (Intel Xeon Platinum 8124M).", "r²SCAN+rVV10 single point (7 atoms, 169 k-points, cell with vacuum): 12 s on 4 vCPUs (AMD EPYC 9R45).", "r²SCAN+rVV10 single point (7 atoms, 845 k-points): 47 s on 4 vCPUs (Intel Xeon 6975P-C).", "Together these used 62 vCPU-minutes."]}}